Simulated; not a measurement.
{"material": "amorphous LaTaO₄ on monolayer MoSe₂", "family": "amorphous insulators on monolayer channels", "design": {"channel": "MoSe2", "host": "La", "guest": "Ta", "share": 0.5, "nitrogen": 0}, "what": "one periodic stack of amorphous LaTaO₄ and monolayer MoSe₂, with two interfaces", "formula": "La19Mo12Ta19H8O80Se24", "method": "A stack is periodic, with one perfect trigonal prismatic sheet of 12 formula units between the two faces of a film of the insulator. The film was melted and quenched alone by the learned potential PET-MAD, with every mass set to 25 u, and four hydrogens on each face, which extra anions balance (two H₂O in an oxide). Restraints kept it within 21 Å, the anions apart, and each hydrogen on an anion near its face. That potential, with D3's dispersion, laid the sheet on the film and set the stack's height. Then r²SCAN+rVV10 relaxed its atoms for up to about eight steps at Γ, and r²SCAN at one other k-point lined up the sheet and the film's middle by the potentials at their atoms. The insulator's edges are medians over 6 cells of the glass alone, which PET-MAD quenched and r²SCAN relaxed. They are from PBE0 with 1/ε∞ of exact exchange, in one snapshot of PET-MAD's zero-point and 300 K vibrations. The sheet is cut from the 2H crystal, as r²SCAN+rVV10 relaxes that. Its edges are the free sheet's in HSE06, each moved as spin–orbit coupling moves r²SCAN's. The code is our DFT code, but for the crystal, the spin–orbit shifts and the glass's ε∞, which are VASP's.", "check_against_measurements": {"summary": "This method failed its check, against 20 barriers for holes by photoemission on MoS₂ and WS₂ of one or more layers. A change of insulator was 1.31 eV off (root mean square), where 0.5 was allowed and predicting no change gives 1.28. The values were 1.0 eV off, and the worst, one each of TiO₂ and ZnO, 2.5 eV. Three changes of channel on silica were 0.95 eV off, against 0.57. Six conduction edges by internal photoemission were from 0.4 eV too low to 1.4 eV too high. These figures are from before hydrogen was tethered to the anions in the melt. The channel's gap, which the barrier for electrons subtracts, is unchecked, as are the density, the permittivity and the bonds.", "properties": {}}, "caveats": ["The barriers rest on the dipoles of the film's faces, which the potential and the assumed amount of hydrogen set, and the standard errors leave that out. The potential feels no long-range field, and nothing keeps a film unpolarised. So a stack's barriers are for the film's middle, between faces whose own can differ by 2 eV. An insulator that is grown on a sheet may meet it quite differently, and its screening of the sheet's gap isn't included.", "A stack has a gap if r²SCAN gives it over 0.3 eV at its one k-point. The others are averaged in, and the mean is unsound if they are the majority.", "By our own rule, a cell is partly crystallised if its cations' strongest Bragg peak is over half a perfect crystal's. Glassy ones have 0.15 to 0.4 of it, and some lie between.", "The hybrid's gaps of these glasses can miss those of real films by about 2 eV either way. Silica's is 9.9 eV against a measured 8.9 (Afanas'ev and Stesmans, 2000).", "The quick quench leaves defects in some films, such as molecules of water, or silicon with under four anions."], "this_stack": {"electron_barrier_ev": 2.013, "hole_barrier_ev": 1.985, "r2scan_gap_at_one_k_point_ev": 1.994}, "mean_of_all_stacks": {"electron_barrier_ev": 2.312, "hole_barrier_ev": 1.686, "percent_with_a_gap": 100.0}, "partly_crystallised": false, "strongest_bragg_peak_of_the_cations": 0.286, "closest_pair_across_without_hydrogen": {"atoms": "Se–O", "angstrom": 2.91}, "hydrogens_on_no_anion": 0, "oxygens_with_two_or_more_hydrogens": 0, "quench_ps": 15.0, "structure_from_learned_potential": {"lattice_angstrom": [[11.46, 0.0, 0.0], [-5.73, 9.924, 0.0], [0.0, 0.0, 26.355]], "sites_fractional": [["Mo", 0.182, 0.6616, 0.0685], ["Se", 0.8488, 0.3268, 0.0048], ["Se", 0.8496, 0.3282, 0.1307], ["Mo", 0.3479, 0.9924, 0.0678], ["Se", 0.0158, 0.6592, 0.0056], ["Se", 0.0137, 0.6605, 0.1306], ["Mo", 0.1807, 0.1588, 0.0664], ["Se", 0.8486, 0.8263, 0.0042], ["Se", 0.8475, 0.8259, 0.1301], ["Mo", 0.3491, 0.4955, 0.0667], ["Se", 0.0144, 0.1603, 0.004], ["Se", 0.0159, 0.1589, 0.1295], ["Mo", 0.5139, 0.8259, 0.0677], ["Se", 0.1796, 0.4948, 0.0058], ["Se", 0.1826, 0.4935, 0.1299], ["Mo", 0.5165, 0.3271, 0.0666], ["Se", 0.1821, 0.9924, 0.0042], ["Se", 0.1808, 0.9939, 0.1299], ["Mo", 0.6811, 0.6601, 0.067], ["Se", 0.3484, 0.3273, 0.0038], ["Se", 0.3489, 0.3277, 0.1282], ["Mo", 0.8495, 0.9929, 0.0673], ["Se", 0.515, 0.6615, 0.004], ["Se", 0.5147, 0.6597, 0.1302], ["Mo", 0.6831, 0.1616, 0.0682], ["Se", 0.3476, 0.8261, 0.0051], ["Se", 0.3491, 0.8276, 0.1312], ["Mo", 0.8485, 0.4934, 0.0676], ["Se", 0.5164, 0.1581, 0.0059], ["Se", 0.5149, 0.1614, 0.1303], ["Mo", 0.0149, 0.8263, 0.0673], ["Se", 0.6822, 0.4937, 0.0037], ["Se", 0.6808, 0.4935, 0.1297], ["Mo", 0.0144, 0.326, 0.0678], ["Se", 0.6825, 0.994, 0.0057], ["Se", 0.6825, 0.9939, 0.1297], ["Ta", 0.4258, 0.1325, 0.736], ["O", 0.0108, 0.422, 0.5457], ["O", 0.4324, 0.5341, 0.42], ["La", 0.0701, 0.1034, 0.7721], ["La", 0.3013, 0.8581, 0.4709], ["O", 0.9778, 0.3276, 0.8566], ["La", 0.2153, 0.7512, 0.3381], ["O", 0.2915, 0.4365, 0.2554], ["Ta", 0.1378, 0.8207, 0.8474], ["Ta", 0.8992, 0.8319, 0.6729], ["O", 0.7356, 0.7117, 0.6382], ["La", 0.1688, 0.754, 0.7159], ["O", 0.5268, 0.2862, 0.3742], ["O", 0.033, 0.9099, 0.6267], ["O", 0.1768, 0.4132, 0.6457], ["O", 0.7772, 0.7196, 0.3864], ["Ta", 0.6293, 0.3702, 0.5551], ["O", 0.3273, 0.6518, 0.492], ["Ta", 0.6056, 0.9421, 0.3912], ["O", 0.6481, 0.596, 0.2985], ["O", 0.1146, 0.3962, 0.4418], ["O", 0.165, 0.6998, 0.8097], ["O", 0.8275, 0.1006, 0.7858], ["O", 0.7272, 0.357, 0.6098], ["La", 0.1945, 0.4873, 0.8192], ["O", 0.2873, 0.9278, 0.8863], ["O", 0.7217, 0.567, 0.5459], ["Ta", 0.4766, 0.0762, 0.865], ["O", 0.9863, 0.7247, 0.8901], ["Ta", 0.8338, 0.2514, 0.8137], ["O", 0.2579, 0.9655, 0.3014], ["O", 0.8915, 0.3812, 0.7625], ["Ta", 0.7557, 0.952, 0.5105], ["O", 0.1628, 0.6509, 0.4246], ["O", 0.9509, 0.734, 0.7112], ["O", 0.6026, 0.0475, 0.634], ["Ta", 0.9732, 0.801, 0.3984], ["O", 0.4468, 0.6275, 0.6154], ["O", 0.8195, 0.3821, 0.2815], ["O", 0.3444, 0.9818, 0.696], ["O", 0.6164, 0.0361, 0.5294], ["O", 0.1111, 0.5863, 0.2726], ["O", 0.0981, 0.3159, 0.7513], ["O", 0.4579, 0.2842, 0.795], ["O", 0.5702, 0.7988, 0.3476], ["O", 0.4052, 0.0282, 0.7982], ["La", 0.001, 0.1742, 0.4026], ["La", 0.9644, 0.5082, 0.4715], ["Ta", 0.499, 0.0272, 0.5783], ["O", 0.1016, 0.9178, 0.8021], ["O", 0.0117, 0.5297, 0.6801], ["O", 0.5083, 0.3474, 0.4926], ["Ta", 0.3103, 0.1808, 0.5019], ["La", 0.7837, 0.8619, 0.3068], ["O", 0.1705, 0.887, 0.4065], ["O", 0.6656, 0.1992, 0.8458], ["O", 0.9764, 0.6895, 0.3469], ["O", 0.5307, 0.7859, 0.7139], ["La", 0.0014, 0.8253, 0.5393], ["Ta", 0.4948, 0.4346, 0.7523], ["O", 0.2926, 0.7163, 0.6534], ["O", 0.8529, 0.8702, 0.4894], ["La", 0.2868, 0.1096, 0.3703], ["O", 0.031, 0.3065, 0.2298], ["La", 0.2163, 0.6058, 0.5716], ["O", 0.2229, 0.1706, 0.2352], ["O", 0.5303, 0.9645, 0.8998], ["O", 0.3519, 0.8643, 0.5658], ["O", 0.8901, 0.2458, 0.6697], ["O", 0.5107, 0.4311, 0.5965], ["O", 0.2099, 0.9928, 0.5159], ["O", 0.6114, 0.721, 0.5329], ["O", 0.4693, 0.1783, 0.5694], ["O", 0.6566, 0.1454, 0.4142], ["O", 0.6177, 0.8711, 0.4532], ["O", 0.9853, 0.0716, 0.2857], ["Ta", 0.2736, 0.5544, 0.4296], ["O", 0.4239, 0.9079, 0.389], ["La", 0.6556, 0.6214, 0.4566], ["O", 0.1772, 0.2385, 0.8489], ["O", 0.2264, 0.2667, 0.3374], ["O", 0.3113, 0.5051, 0.8953], ["La", 0.3043, 0.2825, 0.6417], ["Ta", 0.3849, 0.6406, 0.6863], ["O", 0.615, 0.1764, 0.7307], ["Ta", 0.9905, 0.4059, 0.2762], ["La", 0.7568, 0.4091, 0.6988], ["O", 0.2161, 0.1896, 0.4475], ["O", 0.2397, 0.5789, 0.7353], ["Ta", 0.0506, 0.3912, 0.695], ["La", 0.6978, 0.0231, 0.7064], ["O", 0.096, 0.6925, 0.5286], ["Ta", 0.5984, 0.2609, 0.4349], ["O", 0.4196, 0.494, 0.804], ["O", 0.8014, 0.9907, 0.5785], ["O", 0.6732, 0.8375, 0.2359], ["O", 0.9305, 0.7028, 0.4603], ["La", 0.7454, 0.4955, 0.3337], ["Ta", 0.1275, 0.2378, 0.2759], ["La", 0.4412, 0.5468, 0.3248], ["O", 0.7197, 0.3153, 0.509], ["O", 0.0066, 0.9746, 0.3796], ["O", 0.254, 0.2405, 0.5574], ["Ta", 0.5981, 0.6231, 0.5895], ["O", 0.4173, 0.115, 0.4558], ["O", 0.8903, 0.9642, 0.7104], ["O", 0.6765, 0.5364, 0.7485], ["O", 0.7436, 0.4482, 0.4253], ["O", 0.2543, 0.153, 0.7235], ["O", 0.8683, 0.1241, 0.4864], ["O", 0.4511, 0.2001, 0.8988], ["O", 0.4107, 0.482, 0.6979], ["La", 0.847, 0.2303, 0.5729], ["O", 0.0314, 0.3255, 0.3292], ["La", 0.4057, 0.3658, 0.8764], ["O", 0.7846, 0.0369, 0.3644], ["O", 0.5009, 0.3084, 0.6961], ["O", 0.2886, 0.5972, 0.3586], ["H", 0.2443, 0.9939, 0.2686], ["H", 0.274, 0.4792, 0.2274], ["H", 0.3043, 0.2382, 0.2192], ["H", 0.6617, 0.8987, 0.2146], ["H", 0.617, 0.9907, 0.9145], ["H", 0.1145, 0.2315, 0.875], ["H", 0.891, 0.6838, 0.8858], ["H", 0.2784, 0.5165, 0.9277]]}, "structure_after_r2scan": {"lattice_angstrom": [[11.46, 0.0, 0.0], [-5.73, 9.924, 0.0], [0.0, 0.0, 26.355]], "sites_fractional": [["Mo", 0.1693, 0.6127, 0.0716], ["Se", 0.835, 0.2769, 0.0083], ["Se", 0.8366, 0.2782, 0.1345], ["Mo", 0.3357, 0.9439, 0.0718], ["Se", 0.0029, 0.612, 0.0084], ["Se", 0.0022, 0.6103, 0.1352], ["Mo", 0.1682, 0.1099, 0.0705], ["Se", 0.836, 0.7777, 0.0088], ["Se", 0.835, 0.7768, 0.1353], ["Mo", 0.3374, 0.4455, 0.0699], ["Se", 0.0009, 0.1096, 0.008], ["Se", 0.0039, 0.1114, 0.1345], ["Mo", 0.5014, 0.7763, 0.072], ["Se", 0.1673, 0.4449, 0.0089], ["Se", 0.1712, 0.4452, 0.1328], ["Mo", 0.5041, 0.2772, 0.0703], ["Se", 0.1684, 0.9421, 0.0084], ["Se", 0.1686, 0.9452, 0.1346], ["Mo", 0.6687, 0.6108, 0.0716], ["Se", 0.3363, 0.277, 0.0071], ["Se", 0.3371, 0.2776, 0.132], ["Mo", 0.8367, 0.9441, 0.072], ["Se", 0.5042, 0.613, 0.0079], ["Se", 0.5012, 0.6089, 0.1348], ["Mo", 0.6691, 0.1111, 0.0721], ["Se", 0.3358, 0.7778, 0.0084], ["Se", 0.3353, 0.7774, 0.1355], ["Mo", 0.8365, 0.4446, 0.0713], ["Se", 0.503, 0.1089, 0.0088], ["Se", 0.5024, 0.1118, 0.1348], ["Mo", 0.0018, 0.7769, 0.0719], ["Se", 0.6708, 0.4455, 0.0079], ["Se", 0.6689, 0.4432, 0.1343], ["Mo", 0.0018, 0.2764, 0.0713], ["Se", 0.6694, 0.9441, 0.0096], ["Se", 0.6691, 0.9438, 0.135], ["Ta", 0.4539, 0.1423, 0.7371], ["O", 0.0228, 0.4487, 0.5426], ["O", 0.4369, 0.5511, 0.4155], ["La", 0.082, 0.1219, 0.766], ["La", 0.3093, 0.8808, 0.4692], ["O", 0.9871, 0.331, 0.8521], ["La", 0.2217, 0.7755, 0.3354], ["O", 0.2875, 0.4394, 0.2557], ["Ta", 0.1507, 0.8509, 0.8371], ["Ta", 0.8985, 0.8134, 0.6792], ["O", 0.7404, 0.7247, 0.639], ["La", 0.1681, 0.7695, 0.7094], ["O", 0.5348, 0.3063, 0.373], ["O", 0.0434, 0.8607, 0.6382], ["O", 0.1924, 0.437, 0.644], ["O", 0.7822, 0.7388, 0.3857], ["Ta", 0.6386, 0.3932, 0.555], ["O", 0.3374, 0.6724, 0.4882], ["Ta", 0.6162, 0.9732, 0.3946], ["O", 0.6683, 0.6235, 0.2972], ["O", 0.1218, 0.4194, 0.4371], ["O", 0.1754, 0.7182, 0.8081], ["O", 0.8413, 0.112, 0.7785], ["O", 0.7352, 0.3805, 0.6103], ["La", 0.1981, 0.5085, 0.8171], ["O", 0.2874, 0.9649, 0.8805], ["O", 0.7321, 0.5903, 0.5452], ["Ta", 0.4906, 0.0855, 0.8644], ["O", 0.9873, 0.7705, 0.8746], ["Ta", 0.8438, 0.2588, 0.8083], ["O", 0.2706, 0.9869, 0.2977], ["O", 0.8997, 0.4002, 0.7615], ["Ta", 0.7699, 0.9784, 0.5129], ["O", 0.172, 0.6752, 0.4217], ["O", 0.9167, 0.6965, 0.7211], ["O", 0.5951, 0.0603, 0.6379], ["Ta", 0.979, 0.8208, 0.3981], ["O", 0.4569, 0.6502, 0.6127], ["O", 0.8358, 0.4139, 0.2772], ["O", 0.3429, 0.0021, 0.6955], ["O", 0.6342, 0.0735, 0.5343], ["O", 0.1322, 0.6099, 0.27], ["O", 0.1003, 0.3362, 0.7516], ["O", 0.4418, 0.2607, 0.7937], ["O", 0.5843, 0.819, 0.3582], ["O", 0.4278, 0.0248, 0.7967], ["La", 0.0096, 0.1938, 0.4039], ["La", 0.9743, 0.5332, 0.4689], ["Ta", 0.5046, 0.0506, 0.5796], ["O", 0.1297, 0.934, 0.7813], ["O", 0.0161, 0.5435, 0.6757], ["O", 0.5137, 0.3688, 0.4915], ["Ta", 0.3153, 0.2013, 0.5001], ["La", 0.7826, 0.879, 0.311], ["O", 0.1761, 0.9119, 0.4048], ["O", 0.6792, 0.199, 0.8438], ["O", 0.9819, 0.706, 0.3476], ["O", 0.5396, 0.8013, 0.7107], ["La", 0.0087, 0.8408, 0.541], ["Ta", 0.4684, 0.4145, 0.7499], ["O", 0.3015, 0.7366, 0.6509], ["O", 0.8749, 0.9072, 0.4905], ["La", 0.2956, 0.1296, 0.3676], ["O", 0.0311, 0.3208, 0.2268], ["La", 0.2301, 0.6287, 0.5682], ["O", 0.2267, 0.182, 0.2377], ["O", 0.5212, 0.9615, 0.9017], ["O", 0.3652, 0.8861, 0.5618], ["O", 0.9092, 0.2591, 0.6664], ["O", 0.519, 0.455, 0.5932], ["O", 0.216, 0.0143, 0.5168], ["O", 0.6275, 0.7487, 0.5308], ["O", 0.4757, 0.2032, 0.5699], ["O", 0.6696, 0.174, 0.4156], ["O", 0.6261, 0.9108, 0.4589], ["O", 0.9701, 0.0735, 0.2728], ["Ta", 0.2823, 0.5769, 0.4251], ["O", 0.4357, 0.9376, 0.3866], ["La", 0.6535, 0.6349, 0.4538], ["O", 0.1458, 0.1938, 0.8535], ["O", 0.1957, 0.252, 0.3384], ["O", 0.3002, 0.4926, 0.8945], ["La", 0.3185, 0.3013, 0.6369], ["Ta", 0.3933, 0.6574, 0.6831], ["O", 0.6367, 0.1855, 0.7326], ["Ta", 0.0037, 0.431, 0.2729], ["La", 0.7664, 0.4366, 0.7016], ["O", 0.2205, 0.2054, 0.4451], ["O", 0.2447, 0.5956, 0.7316], ["Ta", 0.0629, 0.4114, 0.6924], ["La", 0.7204, 0.0318, 0.698], ["O", 0.1084, 0.7164, 0.5259], ["Ta", 0.6047, 0.2854, 0.4351], ["O", 0.382, 0.4601, 0.8024], ["O", 0.8076, 0.0135, 0.5822], ["O", 0.5742, 0.7756, 0.255], ["O", 0.9379, 0.7276, 0.4611], ["La", 0.753, 0.5134, 0.3328], ["Ta", 0.1153, 0.2414, 0.274], ["La", 0.4585, 0.5924, 0.3149], ["O", 0.7279, 0.3409, 0.5076], ["O", 0.0003, 0.9867, 0.375], ["O", 0.2542, 0.2628, 0.5537], ["Ta", 0.6098, 0.6467, 0.5869], ["O", 0.4246, 0.1362, 0.4552], ["O", 0.907, 0.9642, 0.7089], ["O", 0.6491, 0.5221, 0.757], ["O", 0.7482, 0.4744, 0.4249], ["O", 0.2709, 0.2072, 0.7184], ["O", 0.8809, 0.1523, 0.4893], ["O", 0.4866, 0.2227, 0.8982], ["O", 0.4239, 0.5009, 0.6954], ["La", 0.8589, 0.2585, 0.5713], ["O", 0.0319, 0.3401, 0.3259], ["La", 0.3715, 0.3335, 0.8752], ["O", 0.7914, 0.0617, 0.364], ["O", 0.5149, 0.312, 0.6954], ["O", 0.3011, 0.6277, 0.3549], ["H", 0.2485, 0.0195, 0.2673], ["H", 0.2709, 0.4826, 0.2274], ["H", 0.3133, 0.2586, 0.2293], ["H", 0.5377, 0.8277, 0.2402], ["H", 0.5951, 0.9779, 0.9237], ["H", 0.0837, 0.2223, 0.8662], ["H", 0.896, 0.7164, 0.863], ["H", 0.2635, 0.5021, 0.9262]]}, "definitions": "The barrier for holes is the channel's valence edge less the insulator's, and that for electrons is the insulator's conduction edge less the channel's. By our own rule, the glass's valence edge passes over one filled level for every 20 anions, which in oxides usually puts it 0.2 to 0.7 eV under the highest, and with nitrogen can put it further. Its conduction edge passes over up to as many empty levels that are spread over fewer than ten atoms.", "run_times": ["r²SCAN and HSE06 on the channel in our DFT code, 2 runs (3 to 12 atoms): 10 to 58 s each on 16 vCPUs (AMD EPYC).", "melt, quench and vibrations of the glass with PET-MAD, 6 runs (96 atoms): 707 to 2,110 s each on 4 vCPUs (AMD EPYC, Intel Xeon).", "r²SCAN relaxation of the glass in our DFT code, 6 runs (96 atoms): 249 to 568 s each on 16 vCPUs (AMD EPYC).", "levels of the glass in our DFT code, once with HSE06 and twice with dielectric-dependent PBE0, 6 runs (96 atoms): 239 to 573 s each on 16 vCPUs (AMD EPYC, Intel Xeon).", "melt and quench of the film with PET-MAD, 16 runs (126 atoms): 955 to 2,095 s each on 4 vCPUs (AMD EPYC, Intel Xeon).", "relaxation of the sheet on the film with PET-MAD and D3, 16 runs (162 atoms): 455 to 770 s each on 4 vCPUs (AMD EPYC).", "r²SCAN+rVV10 relaxation of the stack in our DFT code, 15 runs (162 atoms): 79 to 463 s each on 16 vCPUs (AMD EPYC, Intel Xeon).", "r²SCAN+rVV10 relaxation of the stack in our DFT code, with no result as it stopped with an error, 2 runs: 568 to 605 s each on 16 vCPUs (AMD EPYC)."]}